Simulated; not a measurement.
{"formula": "C16H20CoN14S2", "space_group": "P-1", "property": "band gap and magnetic moments under pressure", "method": {"name": "r²SCAN+rVV10, from cells of slightly less and more volume with the shape and atoms relaxed, at 0 K", "program": "dft", "known_error": "In our tests of r²SCAN on nine mostly stiff crystals without moments, the gap's dE/d ln V was on average 1.0 eV from the measured one and its dE/dP 7 meV per GPa, though a soft crystal's error per GPa can be many times that, and those tests say nothing of a magnet's slopes."}, "notes": ["Its molecules, chains or layers are only weakly bound to one another, so the modulus, and any slope per GPa, is rough.", "The remaining notes are on the crystal's structure and ground state.", "Without a U, the gap in r²SCAN+rVV10 of a compound with moments on an open d shell can be several times too narrow.", "r²SCAN+rVV10 can choose the wrong magnetic order, or give one to a crystal that really has none."], "caution": "Some of these results are doubtful; see the notes after them.", "structure": {"cell": {"a": 7.621, "b": 8.344, "c": 9.677, "alpha": 77.61, "beta": 72.36, "gamma": 67.26}, "sites": [["Co", "1a", 0, 0, 0], ["C", "2i", 0.1395, 0.3248, 0.8618], ["C", "2i", 0.168, 0.0296, 0.2464], ["C", "2i", 0.1742, 0.1763, 0.6977], ["C", "2i", 0.2267, 0.4906, 0.4013], ["C", "2i", 0.3408, 0.69, 0.8479], ["C", "2i", 0.3516, 0.3383, 0.4877], ["C", "2i", 0.3507, 0.5466, 0.2577], ["C", "2i", 0.4632, 0.7916, 0.9624], ["N", "2i", 0.082, 0.0702, 0.1543], ["N", "2i", 0.1041, 0.1859, 0.8404], ["N", "2i", 0.2255, 0.4013, 0.741], ["N", "2i", 0.2469, 0.3044, 0.6374], ["N", "2i", 0.2915, 0.8144, 0.9323], ["N", "2i", 0.3865, 0.339, 0.0976], ["N", "2i", 0.4678, 0.4022, 0.1702], ["H", "2i", 0.1076, 0.365, 0.9682], ["H", "2i", 0.1157, 0.4535, 0.3798], ["H", "2i", 0.1529, 0.6038, 0.4633], ["H", "2i", 0.1729, 0.0825, 0.6368], ["H", "2i", 0.2448, 0.6631, 0.8009], ["H", "2i", 0.2571, 0.6481, 0.1938], ["H", "2i", 0.4015, 0.2181, 0.4372], ["H", "2i", 0.4535, 0.5971, 0.2755], ["H", "2i", 0.4806, 0.362, 0.4932], ["H", "2i", 0.4757, 0.8696, 0.0322], ["S", "2i", 0.2912, 0.9674, 0.37]], "relaxed_in": "r²SCAN+rVV10", "starting_structure": "a measured one from the Crystallography Open Database"}, "values": {"gap_slope_with_pressure_meV_per_GPa": -11.3, "gap_slope_with_log_volume_eV": 0.18, "least_direct_gap_slope_with_log_volume_eV": 0.07, "log_moment_slope_with_log_volume": -0.03, "hydrostatic_bulk_modulus_GPa": 15.9}, "ground_state": {"method": "r²SCAN+rVV10", "program": "dft", "energy_above_hull_meV_per_atom": 216, "band_gap_eV": 1.53, "magnetic_order": "ferromagnetic", "kind_of_order_is_decided_in_this_method": false}, "notes_on_the_results": {"notes": ["With 2% less and more volume (steps of 0.02 in ln V), and the shape and atoms relaxed, in the same magnetic order, the pressure changes by +0.34 and −0.29 GPa, which is a bulk modulus of 15.9 GPa. Each 1% of volume changes a by 0.45%, b by 0.56% and c by 0.02%, and the angles too.", "The r²SCAN+rVV10 gap changes by −4 meV when squeezed and by +3 meV when stretched, so dE/d ln V is 0.18 eV and dE/dP is −11.3 meV per GPa.", "The least direct gap changes by −2 meV when squeezed and by +1 meV when stretched, so its dE/d ln V is 0.07 eV and its dE/dP is −4.6 meV per GPa.", "The integral of the spin density's size, which is 0.06 μB per atom, changes by +0.06% when squeezed and by −0.05% when stretched, so d ln m/d ln V is −0.03. The net moment doesn't change.", "A slope of under 1 eV in the volume is within the method's error, so even its sign is unsure.", "The remaining notes are on the crystal's structure and ground state.", "Its volume ends 6% smaller than in the measured structure from which it began. The calculation leaves out thermal and zero-point expansion.", "The magnetic order is undecided, since the lowest states are too close to rank with confidence. The spins lie 7.6 Å or more apart and hardly couple, so they would be paramagnetic at all but the lowest temperatures."]}, "run_times": {"this_property": ["r²SCAN+rVV10 relaxation in a fixed cell, 9 runs (53 atoms, 80 k-points, spin-polarised): from 52 s (1 step) to 3.6 min (9 steps) on 16 vCPUs (AMD EPYC), summing to 26 min.", "r²SCAN+rVV10 single point with band energies, 3 runs (53 atoms, 80 k-points, spin-polarised): from 60 s to 86 s (both of those: bands at 54 k-points) on 16 vCPUs (AMD EPYC), summing to 3.5 min.", "Together these used 7.8 vCPU-hours."]}}